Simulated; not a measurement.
{"formula": "Na2YGaCl6", "space_group": "R3", "property": "orbital make-up of the electronic states", "method": {"name": "r²SCAN+rVV10, with Löwdin's projections of the states", "program": "our DFT code", "known_error": "In our tests on 61 crystals, our DFT code and VASP agreed within 0.05 eV on a centre and 1 point on a share nine times in ten, but another choice of orbitals often changes a share by 10 to 60% of itself, and typically moves a centre by 0.1 eV, or by 0.3 for an early metal's d and 0.7 for a metal's p."}, "notes": ["Our DFT code projects the states on free atoms' orbitals, made orthogonal by Löwdin's method, and our own script averages over energy, so counts and shares are approximate.", "A shell's centre is the mean energy of the middle 80% of its filled states, over all its element's atoms, and its marks are the means around their 10% and 90% points. Its count includes its share of the bonds, so a formally empty shell has one too.", "Energies are from the valence-band top, and states are counted down to −17 eV. A shell may have gaps between its marks, so its centre is a mean and needn't be a level. Weight in a distant band can pull a mark far out, and the centre too.", "The shares of the highest filled and the lowest empty state are means over any states that are degenerate with them. Those within 0.3 eV can differ, since a flatter band nearby can outweigh that state.", "The rest of the states lies in shells that aren't named, such as most elements' outer s, or in no orbital, as between the atoms. Most metals' empty p shells aren't projected on, so their neighbours' counts and shares take in part of that weight.", "The d shell of Y is wide enough to take in part of the neighbours' states, so its weight in the filled states can be too high.", "The remaining notes are on the crystal's structure and ground state.", "The gap of a halide in r²SCAN+rVV10 is typically 25 to 35% too narrow, by our tests."], "structure": {"cell": {"a": 6.984, "c": 18.96}, "sites": [["Na", "3a", 0, 0, 0], ["Na", "3a", 0, 0, 0.4865], ["Y", "3a", 0, 0, 0.6825], ["Ga", "3a", 0, 0, 0.1988], ["Cl", "9b", 0.0026, 0.3503, 0.4198], ["Cl", "9b", 0.0299, 0.7231, 0.5926]], "relaxed_in": "r²SCAN+rVV10", "starting_structure": "a calculated one from the Alexandria database"}, "values": {"filled_shells": {"Y 4d": {"electrons_per_atom": 1.6, "centre_eV": null, "lower_mark_eV": null, "upper_mark_eV": -2.0}, "Ga 4s": {"electrons_per_atom": 1.9, "centre_eV": -2.38, "lower_mark_eV": -4.6, "upper_mark_eV": -0.1}, "Ga 4p": {"electrons_per_atom": 0.8, "centre_eV": null, "lower_mark_eV": null, "upper_mark_eV": -2.0}, "Cl 3p": {"electrons_per_atom": 5.5, "centre_eV": -2.39, "lower_mark_eV": -3.4, "upper_mark_eV": -1.6}}, "shares_within_0.3_eV_of_the_valence_band_top_percent": {"Cl 3p": 50, "Ga 4s": 44, "Y 4d": 3, "the rest": 3}, "shares_within_0.3_eV_of_the_conduction_band_bottom_percent": {"Y 4d": 63, "Ga 4p": 23, "Cl 3p": 6, "the rest": 8}, "shares_of_the_highest_filled_state_percent": {"Cl 3p": 52, "Ga 4s": 44, "Y 4d": 1, "the rest": 3}, "shares_of_the_lowest_empty_state_percent": {"Y 4d": 63, "Ga 4p": 26, "Cl 3p": 3, "the rest": 8}}, "ground_state": {"method": "r²SCAN+rVV10", "program": "our DFT code", "energy_above_hull_meV_per_atom": 65, "magnetic_order": "none"}, "notes_on_the_results": {"notes": ["Part of Y 4d lies far down, among the s bands, which pull its lower mark down to −14.5 eV, and can pull its centre too, which comes out at −4.39 eV, so neither is given as a value.", "Part of Ga 4p lies far down, among the s bands, which pull its lower mark down to −14.5 eV, and can pull its centre too, which comes out at −4.86 eV, so neither is given as a value."]}, "run_times": {"this_property": ["Our DFT code, r²SCAN+rVV10 single point with density of states (10 atoms, 5×5×5 k-mesh, 10×10×10 k-mesh for the density of states): 43 s on 16 vCPUs (Intel Xeon)."]}}